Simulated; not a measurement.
{"series": "Planar faults in hcp Zr", "what_changes": "the fault or slip", "about": "These values are gathered from the members' own records, and the series may have further members that aren't given here. A pair of members is compared in the methods that have both. The methods disagree on it if two put it in opposite orders, each by more than any stated margin, and it's otherwise too close to tell if one is within that margin. Signs are counted likewise. A percentage is null where the mean size is within the margin. Agreement between methods doesn't show that they're right.", "quantities": [{"quantity": "the fault's energy, in mJ/m²", "methods_and_checks": [{"for": ["I1 stacking fault on (0 0 0 1)", "I2 stacking fault on (0 0 0 1)", "I3 (T2) stacking fault on (0 0 0 1)", "extrinsic stacking fault on (0 0 0 1)", "inclusion of four cubically stacked layers on (0 0 0 1)"], "about": "r²SCAN relaxed a member in the DFT code, with plane waves and PAW, and any other functional is a single point on that structure, scaled to its own volume but for HSE06 and TASK. Against measured intrinsic faults in eight fcc metals, three of them from compilations, the median error was 7% (11 mJ/m²) in r²SCAN, 9% in PBEsol and 21% in RPBE. Other stackings weren't checked, nor any hcp metal but Co."}, {"for": ["coherent twin boundary on (1 0 -1 1)"], "about": "r²SCAN relaxed a member in the DFT code, with plane waves and PAW, and any other functional is a single point on that structure, scaled to its own volume but for HSE06 and TASK. Boundaries of this sort haven't been checked against measurements."}], "members": [{"member": "I1 stacking fault on (0 0 0 1)", "r2SCAN": 175.0, "PBEsol": 157.0, "RPBE": 150.0, "LDA": 151.0}, {"member": "I2 stacking fault on (0 0 0 1)", "r2SCAN": 286.0, "PBEsol": 207.0, "RPBE": 230.0, "LDA": 180.0}, {"member": "I3 (T2) stacking fault on (0 0 0 1)", "r2SCAN": 376.0, "PBEsol": 334.0, "RPBE": 323.0, "LDA": 325.0}, {"member": "coherent twin boundary on (1 0 -1 1)", "r2SCAN": 109.0, "PBEsol": 101.0, "RPBE": 111.0, "LDA": 92.8}, {"member": "extrinsic stacking fault on (0 0 0 1)", "r2SCAN": 374.0, "PBEsol": 261.0, "RPBE": 296.0, "LDA": 229.0}, {"member": "inclusion of four cubically stacked layers on (0 0 0 1)", "r2SCAN": 483.0, "PBEsol": 337.0, "RPBE": 382.0, "LDA": 294.0}], "agreement": {"margin": 2.0, "all methods": {"on_each_member's_sign": {"agree": 6, "disagree": 0}, "on_each_pair's_order": {"agree": 13, "disagree": 1, "too_close_to_tell": 1}}, "PBEsol against r2SCAN": {"on_each_member's_sign": {"agree": 6, "disagree": 0}, "on_each_pair's_order": {"agree": 14, "disagree": 0, "too_close_to_tell": 1}, "mean_difference": -67.7, "mean_absolute_difference_as_percent_of_the_mean_size": 22.5, "mean_absolute_difference_in_changes_between_members_as_percent_of_their_mean_size": 39.5}, "RPBE against r2SCAN": {"on_each_member's_sign": {"agree": 6, "disagree": 0}, "on_each_pair's_order": {"agree": 14, "disagree": 0, "too_close_to_tell": 1}, "mean_difference": -51.8, "mean_absolute_difference_as_percent_of_the_mean_size": 17.5, "mean_absolute_difference_in_changes_between_members_as_percent_of_their_mean_size": 26.4}, "LDA against r2SCAN": {"on_each_member's_sign": {"agree": 6, "disagree": 0}, "on_each_pair's_order": {"agree": 13, "disagree": 1, "too_close_to_tell": 1}, "mean_difference": -88.5, "mean_absolute_difference_as_percent_of_the_mean_size": 29.5, "mean_absolute_difference_in_changes_between_members_as_percent_of_their_mean_size": 50.1}}}]}